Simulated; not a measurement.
{"formula": "LiBaH3", "space_group": "Pm-3m", "property": "Bader charges", "method": {"name": "r²SCAN, with Bader's analysis of the density", "program": "our DFT code", "known_error": "In our tests on over 100 crystals, our DFT code's and VASP's mean charges of an element differed by 0.01 e in the median, and by about 0.3 e at most, in perchlorates, where our DFT code's match a calculation with all the electrons."}, "notes": ["A Bader charge is not an oxidation state: in a salt it's usually smaller, and in an alloy it also counts how the atoms share the space.", "Our own script averages the atoms' charges, and gives any maximum of the density on a bond between two like atoms of a non-metal or metalloid to those atoms.", "The remaining notes are on the crystal's structure and ground state.", "The gap in r²SCAN is typically 20 to 30% too narrow, by our tests."], "caution": "The crystal's structure or ground state is in some doubt; see the notes after the results.", "values": {"mean_charges_e": {"Li": 0.87, "Ba": 1.4, "H": -0.76}, "mean_basin_volumes_Å3": {"Li": 3.4, "Ba": 25.4, "H": 11.7}}, "structure": {"cell": {"a": 3.999}, "sites": [["Li", "1a", 0, 0, 0], ["Ba", "1b", 0.5, 0.5, 0.5], ["H", "3d", 0.5, 0, 0]], "relaxed_in": "r²SCAN", "starting_structure": "a calculated one from the Materials Project"}, "ground_state": {"method": "r²SCAN", "program": "our DFT code", "energy_above_hull_meV_per_atom": 0, "magnetic_order": "none"}, "notes_on_the_results": {"notes": ["The remaining notes are on the crystal's structure and ground state.", "Learned potentials relaxed some other structures of this formula and put them higher, and DFT didn't calculate them, so one may still be lower."]}, "run_times": {"this_property": ["Our DFT code, r²SCAN single point with Bader charges (5 atoms, 686 k-points): 3 s on 4 vCPUs (AMD EPYC)."]}}